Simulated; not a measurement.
{"series": "Sb on Al's site in Al2O3, at each charge, as a scatterer of heat", "what_changes": "the charge", "about": "These values are gathered from the members' own records, and the series may have further members that aren't given here. A pair of members is compared in the methods that have both. The methods disagree on it if two put it in opposite orders, each by more than any stated margin, and it's otherwise too close to tell if one is within that margin. Signs are counted likewise. A percentage is null where the mean size is within the margin. Agreement between methods doesn't show that they're right.", "quantities": [{"quantity": "the thermal resistivity that 1e20 defects per cm³ add at 300 K, in m K/kW", "methods_and_checks": ["Each value is from VASP's force constants in that method, our T-matrix for one defect, and phono3py's Boltzmann equation, with our own sum over the three lowest branches. HSE06 and PBEsol take part of their force constants from r²SCAN, so the three aren't independent. Scattering by free carriers is left out, and for dopants that give them the measured added resistivity is typically four times r²SCAN's. For other impurities r²SCAN's is typically off by a factor of 1.6, either way. Both missed our pass mark of 1.5. Defects nearly always lower the conductivity, so the tally of signs says little here."], "members": [{"member": "a charge of +2", "r²SCAN": 9.64, "HSE06": 9.67, "PBEsol": 10.1}, {"member": "a charge of 0", "r²SCAN": 11.9, "HSE06": 12.2, "PBEsol": 12.4}, {"member": "a charge of −2", "note": "In r²SCAN the guest has moved 0.8 Å off the site of the Al that it replaces, so it isn't a plain substitution.", "r²SCAN": 16.8, "HSE06": 17.4, "PBEsol": 17.1}], "agreement": {"all methods": {"on_each_member's_sign": {"agree": 3, "disagree": 0}, "on_each_pair's_order": {"agree": 3, "disagree": 0}}, "HSE06 against r²SCAN": {"on_each_member's_sign": {"agree": 3, "disagree": 0}, "on_each_pair's_order": {"agree": 3, "disagree": 0}, "mean_difference": 0.31, "mean_absolute_difference_as_percent_of_the_mean_size": 2.4, "mean_absolute_difference_in_changes_between_members_as_percent_of_their_mean_size": 8.0}, "PBEsol against r²SCAN": {"on_each_member's_sign": {"agree": 3, "disagree": 0}, "on_each_pair's_order": {"agree": 3, "disagree": 0}, "mean_difference": 0.42, "mean_absolute_difference_as_percent_of_the_mean_size": 3.3, "mean_absolute_difference_in_changes_between_members_as_percent_of_their_mean_size": 2.8}}}, {"quantity": "the fall in the conductivity, as a mean over directions, at 300 K with 1e20 defects per cm³, in per cent", "methods_and_checks": ["Each value is from VASP's force constants in that method, our T-matrix for one defect, and phono3py's Boltzmann equation, with our own sum over the three lowest branches. HSE06 and PBEsol take part of their force constants from r²SCAN, so the three aren't independent. Scattering by free carriers is left out, and for dopants that give them the measured added resistivity is typically four times r²SCAN's. For other impurities r²SCAN's is typically off by a factor of 1.6, either way. Both missed our pass mark of 1.5. Defects nearly always lower the conductivity, so the tally of signs says little here."], "members": [{"member": "a charge of +2", "r²SCAN": 27.2, "HSE06": 26.2, "PBEsol": 26.6}, {"member": "a charge of 0", "r²SCAN": 31.6, "HSE06": 31.0, "PBEsol": 30.8}, {"member": "a charge of −2", "note": "In r²SCAN the guest has moved 0.8 Å off the site of the Al that it replaces, so it isn't a plain substitution.", "r²SCAN": 39.5, "HSE06": 39.0, "PBEsol": 38.1}], "agreement": {"margin": 1.0, "all methods": {"on_each_member's_sign": {"agree": 3, "disagree": 0}, "on_each_pair's_order": {"agree": 3, "disagree": 0}}, "HSE06 against r²SCAN": {"on_each_member's_sign": {"agree": 3, "disagree": 0}, "on_each_pair's_order": {"agree": 3, "disagree": 0}, "mean_difference": -0.7, "mean_absolute_difference_as_percent_of_the_mean_size": 2.1, "mean_absolute_difference_in_changes_between_members_as_percent_of_their_mean_size": 4.1}, "PBEsol against r²SCAN": {"on_each_member's_sign": {"agree": 3, "disagree": 0}, "on_each_pair's_order": {"agree": 3, "disagree": 0}, "mean_difference": -0.933, "mean_absolute_difference_as_percent_of_the_mean_size": 2.8, "mean_absolute_difference_in_changes_between_members_as_percent_of_their_mean_size": 6.5}}}, {"quantity": "the guest's mean stiffness against being moved alone, as a change in per cent from that of the atom that it replaces", "methods_and_checks": ["Each value is from VASP's force constants in that method, our T-matrix for one defect, and phono3py's Boltzmann equation, with our own sum over the three lowest branches. HSE06 and PBEsol take part of their force constants from r²SCAN, so the three aren't independent. Scattering by free carriers is left out, and for dopants that give them the measured added resistivity is typically four times r²SCAN's. For other impurities r²SCAN's is typically off by a factor of 1.6, either way. Both missed our pass mark of 1.5."], "members": [{"member": "a charge of +2", "r²SCAN": 112.0, "HSE06": 122.0, "PBEsol": 110.0}, {"member": "a charge of 0", "r²SCAN": 0.0, "HSE06": -1.0, "PBEsol": 1.0}, {"member": "a charge of −2", "note": "In r²SCAN the guest has moved 0.8 Å off the site of the Al that it replaces, so it isn't a plain substitution.", "r²SCAN": 10.0, "HSE06": 11.0, "PBEsol": 7.0}], "agreement": {"margin": 2.0, "all methods": {"on_each_member's_sign": {"agree": 2, "disagree": 0, "too_close_to_tell": 1}, "on_each_pair's_order": {"agree": 3, "disagree": 0}}, "HSE06 against r²SCAN": {"on_each_member's_sign": {"agree": 2, "disagree": 0, "too_close_to_tell": 1}, "on_each_pair's_order": {"agree": 3, "disagree": 0}, "mean_difference": 3.33, "mean_absolute_difference_as_percent_of_the_mean_size": 9.8, "mean_absolute_difference_in_changes_between_members_as_percent_of_their_mean_size": 9.8}, "PBEsol against r²SCAN": {"on_each_member's_sign": {"agree": 2, "disagree": 0, "too_close_to_tell": 1}, "on_each_pair's_order": {"agree": 3, "disagree": 0}, "mean_difference": -1.33, "mean_absolute_difference_as_percent_of_the_mean_size": 4.9, "mean_absolute_difference_in_changes_between_members_as_percent_of_their_mean_size": 3.6}}}]}